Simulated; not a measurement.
{"formula": "YSnGe2", "space_group": "P4/mmm", "property": "orbital make-up of the electronic states", "method": {"name": "r²SCAN, with Löwdin's projections of the states", "program": "our DFT code", "known_error": "In our tests on 61 crystals, our DFT code and VASP agreed within 0.05 eV on a centre and 1 point on a share nine times in ten, but another choice of orbitals often changes a share by 10 to 60% of itself, and typically moves a centre by 0.1 eV, or by 0.3 for an early metal's d and 0.7 for a metal's p."}, "notes": ["Our DFT code projects the states on free atoms' orbitals, made orthogonal by Löwdin's method, and our own script averages over energy, so counts and shares are approximate.", "A shell's centre is the mean energy of the middle 80% of its filled states, over all its element's atoms, and its marks are the means around their 10% and 90% points. Its count includes its share of the bonds, so a formally empty shell has one too.", "Energies are from the Fermi level, and states are counted down to −17 eV. A shell may have gaps between its marks, so its centre is a mean and needn't be a level. Weight in a distant band can pull a mark far out, and the centre too.", "Densities of states are of both spins, and are converged to about 5%, except beside narrow peaks and in dips. Those at the Fermi level are averaged over about 0.1 eV, so beside a steep edge they take in its tail.", "The rest of the states lies in shells that aren't named, such as most elements' outer s, or in no orbital, as between the atoms. Most metals' empty p shells aren't projected on, so their neighbours' counts and shares take in part of that weight.", "The d shell of Y is wide enough to take in part of the neighbours' states, so its weight in the filled states and at the Fermi level can be too high.", "These states are calculated without spin–orbit coupling, which would split Sn 5p.", "The remaining notes are on the crystal's structure and ground state.", "r²SCAN puts grey tin, the reference for Sn, about 0.1 eV per atom too far below white tin, the metal (against the real difference in Mehl et al., arXiv:2010.07168). So a metal's formation energy can be about 0.1 eV too high for each Sn atom, as our fit to measured intermetallics also finds, with a wide scatter. That changes its energy above the hull only where elemental Sn is a competing phase."], "structure": {"cell": {"a": 4.616, "c": 4.103}, "sites": [["Y", "1a", 0, 0, 0], ["Sn", "1c", 0.5, 0.5, 0], ["Ge", "2e", 0, 0.5, 0.5]], "relaxed_in": "r²SCAN", "starting_structure": "a calculated one from the Alexandria database"}, "values": {"filled_shells": {"Y 4d": {"electrons_per_atom": 2.2, "centre_eV": -3.31, "lower_mark_eV": -8.5, "upper_mark_eV": -0.6}, "Sn 5s": {"electrons_per_atom": 1.4, "centre_eV": -7.31, "lower_mark_eV": -10.8, "upper_mark_eV": -2.4}, "Sn 5p": {"electrons_per_atom": 2.4, "centre_eV": -3.63, "lower_mark_eV": -9.3, "upper_mark_eV": -0.8}, "Ge 4s": {"electrons_per_atom": 1.6, "centre_eV": -8.08, "lower_mark_eV": -10.8, "upper_mark_eV": -2.5}, "Ge 4p": {"electrons_per_atom": 2.6, "centre_eV": -3.11, "lower_mark_eV": -7.6, "upper_mark_eV": -0.7}}, "states_at_the_fermi_level_per_eV_per_atom": 0.48, "mean_states_per_eV_per_atom_in_ranges_from_the_fermi_level": {"−1.5 to 0 eV": 0.41, "−0.3 to 0 eV": 0.51, "0 to 0.3 eV": 0.44, "0 to 1.5 eV": 0.47}, "shares_at_the_fermi_level_percent": {"Ge 4p": 41, "Y 4d": 21, "Sn 5p": 20, "Ge 4s": 9, "Sn 5s": 5, "the rest": 4}, "states_at_the_fermi_level_per_eV_per_atom_of_its_element": {"Y 4d": 0.41, "Sn 5s": 0.087, "Sn 5p": 0.39, "Ge 4s": 0.083, "Ge 4p": 0.39}}, "ground_state": {"method": "r²SCAN", "program": "our DFT code", "energy_above_hull_meV_per_atom": 166, "magnetic_order": "none"}, "notes_on_the_results": {"notes": ["Within 1.5 eV of the Fermi level the density of states, per eV and atom and averaged over about 0.1 eV, is highest (0.58) at the upper end of that range. Within 1.5 eV of the Fermi level it is lowest (0.29) at −0.70 eV."]}, "run_times": {"this_property": ["Our DFT code, r²SCAN single point with density of states (4 atoms, 576 k-points, 3,136-point k-mesh for the density of states): 24 s on 4 vCPUs (Intel Xeon)."]}}